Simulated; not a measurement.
{"formula": "Pd8Al2Bi", "space_group": "Cm", "property": "orbital make-up of the electronic states", "method": {"name": "r²SCAN, with Löwdin's projections of the states", "program": "our DFT code", "known_error": "In our tests on 61 crystals, our DFT code and VASP agreed within 0.05 eV on a centre and 1 point on a share nine times in ten, but another choice of orbitals often changes a share by 10 to 60% of itself, and typically moves a centre by 0.1 eV, or by 0.3 for an early metal's d and 0.7 for a metal's p."}, "notes": ["Our DFT code projects the states on free atoms' orbitals, made orthogonal by Löwdin's method, and our own script averages over energy, so counts and shares are approximate.", "A shell's centre is the mean energy of the middle 80% of its filled states, over all its element's atoms, and its marks are the means around their 10% and 90% points. Its count includes its share of the bonds, so a formally empty shell has one too.", "Energies are from the Fermi level, and states are counted down to −12 eV, or −17 for Al 3p, Bi 6s and Bi 6p. A shell may have gaps between its marks, so its centre is a mean and needn't be a level. Weight in a distant band can pull a mark far out, and the centre too.", "Densities of states are of both spins, and are converged to about 5%, except beside narrow peaks and in dips. Those at the Fermi level are averaged over about 0.1 eV, so beside a steep edge they take in its tail.", "The rest of the states lies in shells that aren't named, such as most elements' outer s, or in no orbital, as between the atoms. Most metals' empty p shells aren't projected on, so their neighbours' counts and shares take in part of that weight.", "These states are calculated without spin–orbit coupling, which would split Bi 6p."], "values": {"filled_shells": {"Pd 4d": {"electrons_per_atom": 9.4, "centre_eV": -2.86, "lower_mark_eV": -4.8, "upper_mark_eV": -1.1}, "Al 3p": {"electrons_per_atom": 2.0, "centre_eV": -3.57, "lower_mark_eV": -5.6, "upper_mark_eV": -0.7}, "Bi 6s": {"electrons_per_atom": 1.7, "centre_eV": -11.55, "lower_mark_eV": -12.4, "upper_mark_eV": -3.4}, "Bi 6p": {"electrons_per_atom": 3.0, "centre_eV": -4.32, "lower_mark_eV": -5.8, "upper_mark_eV": -1.0}}, "states_at_the_fermi_level_per_eV_per_atom": 0.41, "mean_states_per_eV_per_atom_in_ranges_from_the_fermi_level": {"−1.5 to 0 eV": 0.96, "−0.3 to 0 eV": 0.43, "0 to 0.3 eV": 0.4, "0 to 1.5 eV": 0.32}, "shares_at_the_fermi_level_percent": {"Pd 4d": 51, "Al 3p": 18, "Bi 6p": 11, "Bi 6s": 2, "the rest": 18}, "states_at_the_fermi_level_per_eV_per_atom_of_its_element": {"Pd 4d": 0.29, "Al 3p": 0.41, "Bi 6s": 0.11, "Bi 6p": 0.48}}, "structure": {"cell": {"a": 7.478, "b": 12.9, "c": 4.341, "beta": 123.01}, "sites": [["Pd", "2a", 0, 0, 0], ["Pd", "2a", 0.2678, 0, 0.7339], ["Pd", "4b", 0.1333, 0.3674, 0.0666], ["Pd", "4b", 0.3006, 0.1621, 0.231], ["Pd", "4b", 0.3526, 0.296, 0.7767], ["Al", "4b", 0.0492, 0.1634, 0.4707], ["Bi", "2a", 0.5773, 0, 0.5145]], "relaxed_in": "r²SCAN", "starting_structure": "a calculated one from the Alexandria database"}, "ground_state": {"method": "r²SCAN", "program": "our DFT code", "energy_above_hull_meV_per_atom": 80, "magnetic_order": "none"}, "notes_on_the_results": {"notes": ["Within 1.5 eV of the Fermi level the density of states, per eV and atom and averaged over about 0.1 eV, is highest (1.94) at the lower end of that range. Within 1.5 eV of the Fermi level it is lowest (0.26) at +1.05 eV."]}, "run_times": {"this_property": ["Our DFT code, r²SCAN single point with density of states (11 atoms, 9×9×9 k-mesh, 16×16×16 k-mesh for the density of states): 2.4 min on 16 vCPUs (AMD EPYC)."]}}